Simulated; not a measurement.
{"formula": "AgGe2BO6", "space_group": "C2/c", "property": "Bader charges", "method": {"name": "r²SCAN, with Bader's analysis of the density", "program": "our DFT code", "known_error": "In our tests on over 100 crystals, our DFT code's and VASP's mean charges of an element differed by 0.01 e in the median, and by about 0.3 e at most, in perchlorates, where our DFT code's match a calculation with all the electrons."}, "notes": ["Sites are numbered by element in the order of the structure's list, and are given only where an element's atoms differ by 0.05 e or more.", "A Bader charge is not an oxidation state: in a salt it's usually smaller, and in an alloy it also counts how the atoms share the space.", "Our own script averages the atoms' charges, and gives any maximum of the density on a bond between two like atoms of a non-metal or metalloid to those atoms.", "The remaining notes are on the crystal's structure and ground state.", "r²SCAN puts Cu's and Ag's filled d levels too high, so such a compound's gap is typically 0.8 to 1.5 eV too narrow, and can close."], "values": {"mean_charges_e": {"Ag": 0.71, "Ge": 2.56, "B": 2.44, "O": -1.38}, "charges_of_unlike_sites_e": {"O1": -1.43, "O2": -1.4, "O3": -1.31}, "mean_basin_volumes_Å3": {"Ag": 22.0, "Ge": 7.5, "B": 1.2, "O": 14.6}}, "structure": {"cell": {"a": 10.079, "b": 10.261, "c": 5.72, "beta": 121.53}, "sites": [["Ag", "4e", 0, 0.1352, 0.25], ["Ge", "8f", 0.1961, 0.4148, 0.0694], ["B", "4e", 0, 0.8028, 0.25], ["O", "8f", 0.0916, 0.2707, 0.0045], ["O", "8f", 0.1039, 0.111, 0.7063], ["O", "8f", 0.1477, 0.4788, 0.7518]], "relaxed_in": "r²SCAN", "starting_structure": "a calculated one from the Alexandria database"}, "ground_state": {"method": "r²SCAN", "program": "our DFT code", "energy_above_hull_meV_per_atom": 60, "magnetic_order": "none"}, "run_times": {"this_property": ["Our DFT code, r²SCAN single point with Bader charges (20 atoms, 168 k-points): 20 s on 16 vCPUs (AMD EPYC)."]}}